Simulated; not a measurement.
{"formula": "HgGa2Te4", "space_group": "I-4", "property": "relaxed structure and formation energy", "method": {"name": "r²SCAN+rVV10", "program": "dft", "known_error": "On compounds with a large volume per atom in our tests, it missed measured formation enthalpies by 0.06 eV per atom and volumes by 1.7% on average. Its competing phases and elements may have used any of our builds. Put on one zero, their energies agreed within 0.13 meV per atom in nine of ten, but about one magnetic run in fifty ended in another state."}, "notes": ["A learned potential took the relaxation's first steps, and DFT finished it. No distortion of lower symmetry was looked for, except any that an order of spins or orbitals brings, so the crystal may be unstable against one.", "The values with spin–orbit coupling rest on a further run, with no atom moved. All the others leave it out.", "The hull is built from a list of measured and predicted phases of these elements, in the same method. Most of those were relaxed by a learned potential and then loosely by DFT, which in a few left the potential's cell as it was.", "A label such as Ga1 counts that element's sites, in the structure's order.", "Without spin–orbit coupling, a narrow gap in r²SCAN+rVV10 of a compound of Sb, Te, Hg or Tl can be too wide as well as too narrow.", "With spin–orbit coupling a gap in r²SCAN+rVV10 is usually too narrow, so it needn't be nearer the real one than the gap without."], "structure": {"cell": {"a": 6.147, "c": 11.787}, "sites": [["Hg", "2a", 0, 0, 0], ["Ga", "2b", 0, 0, 0.5], ["Ga", "2c", 0, 0.5, 0.25], ["Te", "8g", 0.2223, 0.2491, 0.6392]], "relaxed_in": "r²SCAN+rVV10", "before_relaxation": {"source": "a calculated one from the Materials Project", "space_group": "I-4", "cell": {"a": 6.203, "c": 11.918}, "sites": [["Hg", "2a", 0, 0, 0], ["Ga", "2b", 0, 0, 0.5], ["Ga", "2c", 0, 0.5, 0.25], ["Te", "8g", 0.2253, 0.2457, 0.6378]]}}, "values": {"formation_energy_eV_per_atom": -0.349, "energy_above_hull_meV_per_atom": 0, "cohesive_energy_eV_per_atom": 2.75, "band_gap_eV": 1.15, "gap_is_direct": true, "least_direct_gap_eV": 1.15, "density_g_per_cm3": 6.34, "volume_Å3_per_atom": 31.81, "magnetic_order": "none", "formation_energy_with_spin_orbit_eV_per_atom": -0.349, "band_gap_with_spin_orbit_eV": 0.88, "least_direct_gap_with_spin_orbit_eV": 0.88, "dimensions_of_bonding": 3, "is_polar": false, "nearest_neighbours_Å": {"Ga–Te": 2.63, "Hg–Te": 2.83}, "neighbours": {"Hg": "4 Te at 2.83 Å [HgTe₄ tetrahedron]", "Ga1": "4 Te at 2.63 Å [GaTe₄ tetrahedron, angles 103 to 113°]", "Ga2": "4 Te at 2.64 Å [GaTe₄ tetrahedron, angles 104 to 121°]", "Te": "2 Ga at 2.63 and 2.64 Å and 1 Hg at 2.83 Å"}, "lowest_mixture_of_other_formulas": [{"formula": "HgGa6Te10", "space_group": "C2", "share_of_atoms": 0.607, "formation_energy_eV_per_atom": -0.364, "structure_is_by_analogy": true}, {"formula": "Hg3Ga2Te6", "space_group": "C2", "share_of_atoms": 0.393, "formation_energy_eV_per_atom": -0.274, "structure_is_by_analogy": true}], "energy_above_that_mixture_meV_per_atom": -20}, "measured": ["Measured: density 6.42 g/cm³ (direct experimental density, not x-ray).", "Measured: density 6.481 g/cm³ (tetragonal defect chalcopyrite type, X-ray density)."], "notes_on_the_results": {"notes": ["Through its 4 Te, Hg shares corners with 8 Ga. Through its 4 Te, each Ga shares corners with 4 Hg and 4 Ga (Ga–Te–Ga 108°).", "The formation energy is relative to solid Hg, α-Ga and trigonal Te.", "Another structure of this formula, one from the Materials Project in space group I-42m, lies 13 meV per atom above the crystal.", "The relaxed crystal is itself among the listed phases, one from the Materials Project, and the Materials Project or the COD lists a sample in its space group.", "No moments survive from a start with parallel spins.", "The band gap is direct, at Γ."]}, "run_times": {"relaxation_and_ground_state": ["r²SCAN+rVV10 single point, 3 runs (7 atoms): from 10 s (32 k-points) to 17 s (200 k-points) on 4 vCPUs (Intel Xeon), summing to 39 s.", "r²SCAN+rVV10 relaxation (7 atoms, 36 k-points, 5 steps): 9 s on 4 vCPUs (Intel Xeon 6975P-C).", "r²SCAN+rVV10 single point with band energies, 2 runs (7 atoms, 4×4×4 k-mesh): 12 s (bands at 24 k-points) and 21 s (bands at 62 k-points) on 4 vCPUs (Intel Xeon 6975P-C).", "r²SCAN+rVV10+SOC single point with band energies (7 atoms, 32 k-points, bands at 8 k-points): 23 s on 4 vCPUs (Intel Xeon 6975P-C).", "r²SCAN+rVV10+SOC single point with band energies (7 atoms, 32 k-points, with a search for the band edges over many further k-points): 10 s on 16 vCPUs (AMD EPYC).", "Together these used 9.6 vCPU-minutes."]}}